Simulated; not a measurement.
{"series": "MoO(OH)Cl2*, on the clean faces of conductors", "what_changes": "the face", "about": "These values are gathered from the members' own records, and the series may have further members that aren't given here. A pair of members is compared in the methods that have both. The methods disagree on it if two put it in opposite orders, each by more than any stated margin, and it's otherwise too close to tell if one is within that margin. Signs are counted likewise. A percentage is null where the mean size is within the margin. Agreement between methods doesn't show that they're right.", "quantities": [{"quantity": "the energy of Mo(solid) + 2 HCl(g) + 2 H2O(g) → MoO(OH)Cl2* + 2.5 H2(g), in eV", "methods_and_checks": ["Plane-wave PAW DFT. rev-vdW-DF2 made the structures and vibrations, from starts that learned potentials proposed, and r²SCAN+rVV10, optB88-vdW and RPBE are single points on those structures. optB88-vdW is close kin to rev-vdW-DF2, so their agreement shows little, and RPBE has no dispersion, so it binds large fragments too weakly. A star marks what is adsorbed. Each fragment is alone in its cell on a clean face, where a film that grows is crowded and rough. Energies are electronic, with no zero-point energy unless they say so. Against 9 binding energies of H, O and small molecules on Ru, Rh and Ir, derived from measurements, the mean absolute error was 0.33 eV (29% of the mean size) in rev-vdW-DF2, 0.49 (43%) in r²SCAN+rVV10, 0.33 (29%) in optB88-vdW and 0.29 (25%) in RPBE. In rev-vdW-DF2, all of them were too strong. RPBE's error is mostly that of NH₃ and two alkanes, which it binds too weakly or not at all. In rev-vdW-DF2, 7 differences between them of over 0.2 eV (0.61 on average) were 25% off, and 100% had the right sign. So rev-vdW-DF2 missed our pass mark (0.2 eV and 25%, with differences under 50% off and 85% right in sign). Trends between faces are barely tested. No measured case had a halogen, a precursor or a large ligand, or was on Mo or a compound. In all 26 whole reactions that were checked against tabulated enthalpies (of metal halides, carbonyls and RuO₄), all four methods put the way from the gaseous precursor to the film too far uphill, by a mean 1.6 to 1.9 eV a molecule (47% to 57% of the mean size). Their spread doesn't show this error, and how it's shared among the steps is unknown."], "members": [{"member": "Mo(110)", "rev-vdW-DF2": -5.16, "r²SCAN+rVV10": -5.63, "optB88-vdW": -5.44, "RPBE": -3.18}, {"member": "Mo(111)", "note": "In DFT 1 of its 2 starts didn't stay whole, and the lowest of those became MoO(OH)Cl* + Cl*, so this minimum may be a high and short-lived one, whose energy is no guide to how strongly the face binds it.", "rev-vdW-DF2": -6.69, "r²SCAN+rVV10": -7.29, "optB88-vdW": -6.89, "RPBE": -4.93}, {"member": "Mo(321)", "rev-vdW-DF2": -6.59, "r²SCAN+rVV10": -7.15, "optB88-vdW": -6.82, "RPBE": -4.79}, {"member": "Mo₃Si(110)", "rev-vdW-DF2": -3.58, "r²SCAN+rVV10": -3.72, "optB88-vdW": -3.86, "RPBE": -1.96}, {"member": "Mo₅Si₃(110)", "note": "In DFT 3 of its 6 starts didn't stay whole, and the lowest of those became MoOCl2* + OH*, so this minimum may be a high and short-lived one, whose energy is no guide to how strongly the face binds it.", "rev-vdW-DF2": -3.85, "r²SCAN+rVV10": -4.12, "optB88-vdW": -4.1, "RPBE": -2.31}, {"member": "hexagonal MoSi₂(10-11)", "note": "In DFT 1 of its 5 starts didn't stay whole, and the lowest of those became MoO(OH)Cl* + Cl*, so this minimum may be a high and short-lived one, whose energy is no guide to how strongly the face binds it.", "rev-vdW-DF2": -3.52, "r²SCAN+rVV10": -3.86, "optB88-vdW": -3.87, "RPBE": -1.96}, {"member": "tetragonal MoSi₂(110)", "rev-vdW-DF2": -4.41, "r²SCAN+rVV10": -4.5, "optB88-vdW": -4.7, "RPBE": -2.76}, {"member": "tetragonal MoSi₂(112)", "rev-vdW-DF2": -3.76, "r²SCAN+rVV10": -4.15, "optB88-vdW": -4.05, "RPBE": -2.3}, {"member": "β-Mo₂N(001)", "rev-vdW-DF2": -5.81, "r²SCAN+rVV10": -6.26, "optB88-vdW": -6.13, "RPBE": -4.05}], "agreement": {"margin": 0.05, "all methods but RPBE": {"on_each_member's_sign": {"agree": 9, "disagree": 0}, "on_each_pair's_order": {"agree": 34, "disagree": 1, "too_close_to_tell": 1}}, "all methods": {"on_each_member's_sign": {"agree": 9, "disagree": 0}, "on_each_pair's_order": {"agree": 34, "disagree": 1, "too_close_to_tell": 1}}, "r²SCAN+rVV10 against rev-vdW-DF2": {"on_each_member's_sign": {"agree": 9, "disagree": 0}, "on_each_pair's_order": {"agree": 34, "disagree": 1, "too_close_to_tell": 1}, "mean_difference": -0.368, "mean_absolute_difference_as_percent_of_the_mean_size": 7.6, "mean_absolute_difference_in_changes_between_members_as_percent_of_their_mean_size": 14.0}, "optB88-vdW against rev-vdW-DF2": {"on_each_member's_sign": {"agree": 9, "disagree": 0}, "on_each_pair's_order": {"agree": 34, "disagree": 0, "too_close_to_tell": 2}, "mean_difference": -0.277, "mean_absolute_difference_as_percent_of_the_mean_size": 5.7, "mean_absolute_difference_in_changes_between_members_as_percent_of_their_mean_size": 3.5}, "RPBE against rev-vdW-DF2": {"on_each_member's_sign": {"agree": 9, "disagree": 0}, "on_each_pair's_order": {"agree": 34, "disagree": 0, "too_close_to_tell": 2}, "mean_difference": 1.68, "mean_absolute_difference_as_percent_of_the_mean_size": 34.9, "mean_absolute_difference_in_changes_between_members_as_percent_of_their_mean_size": 12.5}}}]}